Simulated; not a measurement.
{"formula": "KCe(CO3)(PO4)", "space_group": "P2_1", "property": "refractive index and optical absorption", "method": {"name": "r²SCAN by independent particles, moved to HSE06's gap, without excitons, local fields, phonons or spin–orbit coupling", "program": "dft", "known_error": "In our tests on 54 crystals with direct gaps over 1.2 eV, it missed the refractive index measured below the gap by 3% on average, while Abbe numbers were about a quarter too high, and absorption near the edge was often only half the measured."}, "notes": ["Local fields, which are strong in a molecule or a molecular ion, would lower the index most along its bonds, and can halve the birefringence, though they hardly changed a carbonate's. r²SCAN misplaces the f levels of Ce, so the transitions from or to them are unreliable.", "The onsets share the error of HSE06's gap. In our three tests on gaps that end in an empty f level, HSE06 without spin–orbit coupling lay 0 to 1.1 eV above the measured optical gap.", "Coordinates of k are in the reciprocal axes of the conventional cell.", "The remaining notes are on the crystal's structure and ground state.", "The gap in r²SCAN is typically 20 to 30% too narrow, by our tests."], "caution": "Some of these results are doubtful; see the notes after them.", "values": {"refractive_index_at_long_wavelengths": 1.81, "electronic_permittivity": 3.29, "refractive_index_at_589_nm": 1.91, "refractive_index_at_589_nm_by_polarisation": {"along b": 1.79, "at 22° from a": 1.85, "at 21° from c": 2.06}, "birefringence_at_long_wavelengths": 0.206, "birefringence_at_589_nm": 0.273, "abbe_number": 9.3, "onset_of_direct_absorption_at_1_per_μm_eV": 2.86, "onset_above_band_gap_eV": 0.05, "onset_of_direct_absorption_at_10_per_μm_eV": 3.46, "direct_absorption_at_589_nm_per_μm": 0, "efficiency_of_an_ideal_solar_cell_0.5_μm_thick_by_direct_absorption_percent": 5.5}, "structure": {"cell": {"a": 4.404, "b": 6.966, "c": 10.318, "beta": 88.51}, "sites": [["K", "2a", 0.1502, 0, 0.1465], ["Ce", "2a", 0.2343, 0.9637, 0.6632], ["C", "2a", 0.5673, 0.9421, 0.898], ["P", "2a", 0.3586, 0.4644, 0.5882], ["O", "2a", 0.24, 0.4701, 0.4488], ["O", "2a", 0.278, 0.9772, 0.8835], ["O", "2a", 0.2625, 0.6414, 0.6688], ["O", "2a", 0.2564, 0.2854, 0.6651], ["O", "2a", 0.2964, 0.9627, 0.4355], ["O", "2a", 0.284, 0.4262, 0.2135], ["O", "2a", 0.3228, 0.4211, 0.994]], "relaxed_in": "r²SCAN", "starting_structure": "a calculated one from the Alexandria database"}, "ground_state": {"method": "r²SCAN", "program": "dft", "energy_above_hull_meV_per_atom": 24, "magnetic_order": "none"}, "notes_on_the_results": {"notes": ["Every transition is moved up by 1.38 eV, which makes the least direct gap 2.84 eV, as in HSE06. The band gap in HSE06 is 2.81 eV, and without phonons nothing is absorbed between the two.", "The transition across r²SCAN's least direct gap, at the zone-boundary point k = (0.5, 0, 0), is forbidden or nearly so: its Kane energy 2|p|²/m is under 0.01 eV. No transition at that point up to 3.0 eV higher has a mean Kane energy of 1 eV.", "Some polarisation reaches 1 per μm at 2.84 eV, and at 3.07 eV all of them do, a spread of 0.24 eV. The first polarisation lies at 11° from a and the last along b, 90° apart. In between, the strongest absorption falls back to 1.6 per μm, at 3.02 eV.", "Up to 10 eV, the mean ε₂, smoothed by 0.1 eV, has peaks of 4.1 at 3.6 eV and 2.6 at 8.7 eV.", "Sunlight (AM1.5G) offers 3.0 mA/cm² above the band gap of 2.81 eV, of which a film 500 nm thick on a mirror, with no reflection at its front, absorbs 2.4. With only the radiative loss of a perfect absorber with that gap, a film's efficiency would be 5.5%.", "Spin–orbit coupling, which is left out, narrows the band gap by 0.09 eV, and may move the onsets by as much.", "The remaining notes are on the crystal's structure and ground state.", "The crystal's relaxation moved far from the starting structure."]}, "run_times": {"this_property": ["HSE06 single point with band energies (22 atoms, 48 k-points, bands at 4 k-points): 9.1 min on 16 vCPUs (Intel Xeon).", "r²SCAN single point with independent-particle optics (22 atoms, 60 k-points, 30-point k-mesh for the optics, 164 bands, k·p interpolation between the k-points): 3.0 min on 4 vCPUs (Intel Xeon).", "r²SCAN single point with independent-particle optics (22 atoms, 60 k-points, 1 k-point for the optics, 53 empty bands): 2.2 min on 4 vCPUs (Intel Xeon).", "Together these used 2.8 vCPU-hours."]}}